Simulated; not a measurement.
{"formula": "LaFeSi2", "space_group": "Cmcm", "property": "magnetic ordering temperature, exchange couplings and magnons", "method": {"name": "r²SCAN linear response, with a classical Monte Carlo", "program": "The DFT code and UppASD 6.0.2"}, "notes": ["The spins are turned slightly, with all the electrons free to relax, and the energy is mapped on E = −Σ J e·e over pairs of unit vectors, so a positive J favours parallel spins.", "The response is on a k-mesh of 360 points, with 172 empty bands and a smearing of 0.1 eV.", "The model leaves out anisotropy, which can hold a collinear order against a small gain.", "The Curie–Weiss temperature is much rougher than an ordering temperature, and can have the wrong sign where couplings compete.", "A coupling's neighbours are the number of such pairs that an atom of its first site has, on average.", "The remaining notes are on the crystal's structure and ground state.", "r²SCAN puts the magnetic metals Cr, Fe and Co too low in energy beside many of their compounds, so one that has been made can seem unstable, most of all where that element is among its competing phases.", "r²SCAN can give a metal moments that are too large, or that the real one lacks, and can choose the wrong order."], "caution": "Some of these results are doubtful; see the notes after them.", "values": {"neel_temperature_K": null, "mean_field_temperature_K": null, "curie_weiss_temperature_K": -669, "model_keeps_the_order": false, "magnon_bandwidth_meV": null, "mean_spins_with_what_they_induce_μB": {"Fe": 2.09}, "chief_couplings": [{"pair": "Fe–Fe", "distance_Å": 2.94, "neighbours": 2, "spins": "opposed", "J_meV": -94.1}, {"pair": "Fe–Fe", "distance_Å": 2.94, "neighbours": 2, "spins": "parallel", "J_meV": 34.8}, {"pair": "Fe–Fe", "distance_Å": 4.09, "neighbours": 2, "spins": "opposed", "J_meV": -9.4}, {"pair": "Fe–Fe", "distance_Å": 4.22, "neighbours": 2, "spins": "opposed", "J_meV": -10.2}, {"pair": "Fe–Fe", "distance_Å": 5.88, "neighbours": 2, "spins": "parallel", "J_meV": 3.8}, {"pair": "Fe–Fe", "distance_Å": 5.88, "neighbours": 2, "spins": "parallel", "J_meV": 2.1}, {"pair": "Fe–Fe", "distance_Å": 6.49, "neighbours": 4, "spins": "half opposed", "J_meV": {"from": -6.3, "to": -4.1}}, {"pair": "Fe–Fe", "distance_Å": 6.66, "neighbours": 1, "spins": "parallel", "J_meV": -5.5}, {"pair": "Fe–Fe", "distance_Å": 6.66, "neighbours": 1, "spins": "parallel", "J_meV": -3.8}, {"pair": "Fe–Fe", "distance_Å": 6.66, "neighbours": 2, "spins": "opposed", "J_meV": -1.6}, {"pair": "Fe–Fe", "distance_Å": 9.76, "neighbours": 6, "spins": "67% opposed", "J_meV": -1.0}, {"pair": "Fe–Fe", "distance_Å": 9.76, "neighbours": 2, "spins": "parallel", "J_meV": -0.2}]}, "structure": {"cell": {"a": 4.224, "b": 17.221, "c": 4.092}, "sites": [["La", "4c", 0, 0.1051, 0.25], ["Fe", "4c", 0, 0.7498, 0.25], ["Si", "4c", 0, 0.3158, 0.25], ["Si", "4c", 0, 0.4632, 0.25]], "relaxed_in": "r²SCAN", "starting_structure": "a calculated one from the Materials Project"}, "ground_state": {"method": "r²SCAN", "program": "dft", "energy_above_hull_meV_per_atom": 3, "magnetic_order": "antiferromagnetic"}, "notes_on_the_results": {"notes": ["With all its spins parallel, the crystal lies 22 meV per spin above this order in r²SCAN, which is far less than in the model. So its spins don't follow the model, and none of these values can be relied on.", "In this calculation it is a metal.", "All of one atom's couplings add up to: Fe +302 meV. In such a sum each counts as positive where it favours this order. The model fades them out between 7 and 14 Å, and each sum is of the faded ones, though the chief couplings are given whole. Pairs that the crystal's symmetry relates have different couplings in this order, which no Heisenberg model would give. The order also strains the cell, so the pairs' lengths differ from those listed by up to 0.04 Å. The couplings are therefore averaged for all but the magnons, and then add up to: Fe +58.7 meV. In the model, parallel spins lie 116 meV per spin above this order, with the structure held.", "Cooled in UppASD, the model ends in another collinear order, 36 meV per spin below this order. That gain is 55.2% of the cooled state's energy. In that state the Fe–Fe pairs at 2.94 Å that are parallel in this order have a mean cosine of −1.00, and the Fe–Fe pairs at 4.22 Å that are opposed in this order have a mean cosine of +1.00.", "In a classical Monte Carlo (UppASD) the cooled state orders at 362 K, against 507 K in mean field. Since that state isn't the collinear order that was calculated, neither of its temperatures is given as a value. Couplings from small turns may not hold so far from the calculated order, so they suggest only that turning some spins would lower it.", "The remaining notes are on the crystal's structure and ground state.", "An estimate puts this formula's other structure higher. It rests on a stored DFT result in the DFT code's r²SCAN.", "In its magnetic order, a distortion strains the crystal by up to 0.8%, which is averaged out in the structure that is given."]}, "run_times": {"this_property": ["r²SCAN single point (16 atoms, 60 k-points, spin-polarised, light settings): 9 s on 16 vCPUs (AMD EPYC).", "r²SCAN single point with exchange couplings (16 atoms, 360 k-points, spin-polarised): 2.0 h on 16 vCPUs (AMD EPYC).", "UppASD, classical Heisenberg Monte Carlo temperature scan with the model's ground state and spin waves (4 spins and 320 couplings per cell, supercells of some thousands of spins): 40 s on 16 vCPUs (AMD EPYC).", "Together these used 33 vCPU-hours."]}}